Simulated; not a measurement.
{"formula": "Zn3BeTe4", "space_group": "P-43m", "property": "point defect", "of": {"defect": "F on Te's site"}, "method": {"name": "r²SCAN+rVV10 supercell at one k-point, searched from several starting structures in PBEsol, corrected for its size, and set against HSE06's band edges", "program": "VASP 6.6.1, with our DFT code for the band edges and the permittivity, and pydefect 0.10.1 for the correction"}, "notes": ["Charges from +1 to −3 were calculated, in a supercell of 48 atoms whose images lie 10.3 Å apart. There, at one mean-value k-point, away from Γ, VASP relaxed 20 defect structures with PBEsol, and then, with r²SCAN+rVV10, the best at each charge that the defect held. A relaxation stops, often at its first step in the second functional, once it is predicted to gain under 4 meV more in the first or 8 meV in the second, and that gain is counted. One that runs out of steps may have up to 50 meV left. The size correction (after Kumagai and Oba) uses a static permittivity of 9.8.", "F₂ is taken as no richer than at 1000 K and 1 bar, and all else is at 0 K.", "The remaining notes are on the crystal's structure and ground state.", "The gap in r²SCAN+rVV10 is typically 20 to 30% too narrow, by our tests.", "With spin–orbit coupling a gap in r²SCAN+rVV10 is usually too narrow, so it needn't be nearer the real one than the gap without."], "caution": "Some of these results are doubtful; see the notes after them.", "values": {"host_band_gap_eV": 2.78, "stable_charges": [1, -1, -2, -3], "transition_levels": [{"charges": "+1/-1", "above_valence_band_eV": 1.24, "below_conduction_band_eV": 1.54}, {"charges": "-1/-2", "above_valence_band_eV": 2.07, "below_conduction_band_eV": 0.71}, {"charges": "-2/-3", "above_valence_band_eV": 2.55, "below_conduction_band_eV": 0.22}], "formation_energy_with_fermi_level_at_valence_band_top_eV": {"+1": 1.63, "0": 3.31, "-1": 4.12, "-2": 6.19, "-3": 8.74}, "formation_energy_with_fermi_level_in_mid_gap_eV": 2.73, "growth_for_these_energies": {"favours_the_defect": "most", "chemical_potentials_from_elements_at_0_K_eV": {"F": -5.29, "Te": -0.92}, "in_equilibrium_with": ["the phases into which the crystal would decompose, in its place", "elemental Be", "solid BeTe from the Materials Project", "solid BeF₂ from the Materials Project"]}, "unpaired_electrons": {"+1": 0, "-1": 0, "-2": 1, "-3": 0}, "capture_of_a_carrier": {"charge_before": 0, "captures": "hole", "zero_phonon_line_eV": 1.67, "relaxation_energy_eV": 1.16, "mean_phonon_energy_meV": 14, "huang_rhys_factor": 80.8, "classical_barrier_to_nonradiative_capture_eV": 0.06, "emission_peak_if_radiative_eV": null, "emission_width_at_300_K_eV": null}}, "structure": {"cell": {"a": 5.972}, "sites": [["Zn", "3c", 0, 0.5, 0.5], ["Be", "1a", 0, 0, 0], ["Te", "4e", 0.2393, 0.2393, 0.2393]], "relaxed_in": "r²SCAN+rVV10", "starting_structure": "a calculated one, made by putting other elements into a structure from the Materials Project or the Crystallography Open Database and relaxing it with the learned potential PET-OMat"}, "ground_state": {"method": "r²SCAN+rVV10", "program": "our DFT code", "energy_above_hull_meV_per_atom": 12, "magnetic_order": "none"}, "notes_on_the_results": {"notes": ["Aligned by the mean electrostatic potential, HSE06's valence-band top lies 0.26 eV below r²SCAN+rVV10's, and its conduction-band bottom 0.23 eV above r²SCAN+rVV10's, whose gap is 2.29 eV with the supercell's settings. These values leave out spin–orbit coupling, which narrows the ground state's gap by 0.28 eV. Unless it is said below, a deep level stays put while those edges move, so its depth changes by that edge's shift.", "The level (+1/−1) takes more than one electron at once (negative U), and there the charge 0 lies 0.43 eV higher.", "At a charge of +1, it has 1 Be at 1.45 Å, where Te had 1 Be at 2.48 Å and 3 Zn at 2.63 Å (of which 3 Zn are now 3.29 to 3.54 Å away), and lies 0.8 Å off the site. At a charge of −1, it has 1 Be at 1.47 Å and 3 Zn at 2.71 to 2.73 Å, where Te had 1 Be at 2.48 Å and 3 Zn at 2.63 Å, and lies 1.1 Å off the site, and 3 Zn atoms have moved 0.8 Å towards the defect's site. At a charge of −2, with one unpaired electron and 61% of the atoms' spin on three Zn, it has 1 Be at 1.46 Å and 1 Zn at 2.19 Å, where Te had 1 Be at 2.48 Å and 3 Zn at 2.63 Å (of which 2 Zn are now 3.21 to 3.34 Å away), and lies 1.2 Å off the site, and one Zn atom has moved 2.0 Å towards the defect's site. At a charge of −3, it has 1 Be at 1.45 Å and 1 Zn at 2.20 Å, where Te had 1 Be at 2.48 Å and 3 Zn at 2.63 Å (of which 2 Zn are now 3.15 to 3.35 Å away), and lies 1.3 Å off the site, and one Zn atom has moved 2.1 Å towards the defect's site.", "These energies put the crystal 12 meV per atom above its competing phases of other formulas, which is within the functional's error, so it is taken as level with them, which narrows the chemical potentials' range or fixes them.", "At a charge of 0 the defect can capture a hole from the valence-band top, which frees 1.67 eV. The atoms then move, by 11.5 amu^½ Å in mass-weighted distance, and give 1.16 eV to phonons, so the emission peaks at 0.52 eV. Of that relaxation, 0.07 eV is the correction for the cell's size, mostly for the ions' polarisation beyond it. The motion and its forces are only those within the cell. By the forces that set off that motion, the phonons' mean energy is 14 meV, and so the Huang–Rhys factor is 81. That makes the band 0.30 eV wide at half its height in the cold, and 0.58 eV at 300 K. The two states' parabolas cross 0.06 eV up, which is the classical barrier to capture without light. Any error in HSE06's gap passes into these energies. This capture is at the level (+1/0), 1.67 eV above the valence-band top and 1.10 eV below the conduction-band bottom. That isn't among the levels above, since the state at a charge of 0 misses being stable by 0.43 eV where it comes nearest. In that state, with one unpaired electron and 47% of the atoms' spin on two Zn, it has 1 Be at 1.47 Å and 1 Zn at 2.81 Å, where Te had 1 Be at 2.48 Å and 3 Zn at 2.63 Å (of which 2 Zn are now 2.84 to 3.40 Å away), and lies 0.9 Å off the site. Stiff modes rule the phonons' mean energy, so the Huang–Rhys factor is a lower bound. By these energies so much of what the capture frees goes to phonons that it would hardly give light, so its peak and width are only for information. In our tests in GaN, this method's emission peaks were 0.15 to 0.9 eV too low.", "That near the conduction-band bottom, and at so high a charge, (−2/−3) may not lie in the gap at all, given the error of the correction for the cell's size.", "The size correction reaches 2.1 eV, so the energy at a charge of −3 is less sure. The level (−2/−3) lies inside r²SCAN's own conduction band, and would leave the gap if it moved with that edge to HSE06's. Only the nearest neighbours are listed, so longer bonds may be left out. HSE06 often makes so wide a gap too narrow, by a few tenths of an eV or, in the widest, by over 2 eV, so levels may lie further from one edge or both than is given, and one just inside the true gap may be missed. The edges' error also passes into the formation energies of charged states, and of those with a shallow or localised carrier."], "on_the_method": {"known_error": "Twenty donors' levels were 0.15 eV from measured ones on average, but the seven deeper than 0.1 eV were 0.4 off and the worst 1.4; formation energies were 0.5 eV off for Schottky and Frenkel pairs, nearly all in halides, and a like calculation of neutral oxygen vacancies was 0.8 eV off."}}, "run_times": {"this_property": ["Our DFT code, r²SCAN single point, 2 runs (8 atoms): 6 s (54 k-points) and 8 s (256 k-points) on 4 vCPUs (AMD EPYC).", "Our DFT code, r²SCAN single point with band energies, 2 runs (8 atoms, 54 k-points): 5 s (bands at 4 k-points) and 8 s (bands at 19 k-points) on 4 vCPUs (AMD EPYC).", "Our DFT code, HSE06 single point (8 atoms, 54 k-points): 18 s on 16 vCPUs (AMD EPYC).", "Our DFT code, r²SCAN single point with band energies (8 atoms, 5×5×5 k-mesh, bands at 4 k-points): 9 s on 4 vCPUs (AMD EPYC).", "Our DFT code, r²SCAN DFPT Γ-point phonons, permittivity and Born charges with their ground state (8 atoms, 5×5×5 k-mesh, further k-points of its own for the field's response): 93 s on 4 vCPUs (Intel Xeon Platinum 8124M).", "pydefect, finite-size charge corrections, 25 runs: 2 to 3 s each on 4 vCPUs, summing to 54 s.", "Its runs, timed or not, include those on the perfect crystal, and any on an element, but not those behind its hull of competing phases."]}}